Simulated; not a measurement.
{"formula": "GaCl3", "space_group": "C2/m", "property": "relaxed structure and ground state", "method": {"name": "optB86b-vdW", "program": "VASP 6.6.1", "in_general": "The crystal is relaxed with density functional theory in VASP, a plane-wave PAW code, using optB86b-vdW, a nonlocal van der Waals functional, with spin. DFT starts from a learned potential's guess (PET-MAD or PET-OMat) where that lies near the starting structure, and from the starting structure too where the guess goes far. A few collinear magnetic orders are tried wherever a moment survives, and the relaxation keeps the starting symmetry unless such an order lowers it. All this is at 0 K, for perfectly ordered crystals, without zero-point energy, spin–orbit coupling or a Hubbard U. VASP gives the energies, forces and stresses, and our own optimiser moves the atoms and the cell, with the stress corrected for the finite cutoff."}, "structure": {"cell": {"a": 11.897, "b": 6.825, "c": 6.95, "beta": 125.46}, "sites": [["Ga", "4i", 0.1604, 0, 0.2359], ["Cl", "4g", 0, 0.241, 0], ["Cl", "4i", 0.1897, 0, 0.5707], ["Cl", "4i", 0.3273, 0, 0.2039]], "relaxed_in": "optB86b-vdW", "starting_structure": "a measured one from the Crystallography Open Database", "before_relaxation": {"space_group": "C2/m", "cell": {"a": 11.948, "b": 6.855, "c": 7.05, "beta": 125.69}, "sites": [["Ga", "4i", 0.1587, 0, 0.23], ["Cl", "4g", 0, 0.2369, 0], ["Cl", "4i", 0.1924, 0, 0.5591], ["Cl", "4i", 0.3213, 0, 0.1953]]}}, "values": {"volume_Å3_per_atom": 28.73, "density_g_per_cm3": 2.54, "formation_energy_eV_per_atom": -1.255, "band_gap_eV": 3.9, "least_direct_gap_eV": 3.93, "magnetic_order": "none"}, "measured": ["Measured at an unlisted temperature: a = 11.948 Å, b = 6.855 Å, c = 7.050 Å and β = 125.69° (Zeitschrift für Kristallographie 219, 88, 2004; COD 8103997). The relaxed volume is 2.0% smaller. In the measured cell, the relaxed fractional coordinates put every atom within 0.11 Å of its measured place."], "notes_on_the_results": {"notes": ["Relaxed GaCl₃: space group C2/m, 8 atoms in the primitive cell, 28.73 Å³ per atom, 2.54 g/cm³", "Neighbours: Ga has 4 Cl (1 at 2.12, 1 at 2.14 and 2 at 2.32 Å) [GaCl₄ tetrahedron, angles 90 to 123°]. Cl1 has 2 Ga at 2.32 Å (90° apart). Cl2 has 1 Ga at 2.14 Å. Cl3 has 1 Ga at 2.12 Å. The shortest Ga–Ga distance is 3.29 Å.", "The strongest bonds, judged by their lengths, form separate Ga₂Cl₆ groups, and the shortest contact between those is Cl–Cl at 3.53 Å.", "Formation energy: −1.255 eV per atom, from α-Ga (space group Cmce) and Cl₂ molecules.", "Magnetism: no moments survive from a start with parallel spins.", "Band gap (optB86b-vdW): 3.90 eV, indirect, from a point near k = (0.23, 0, 0.13) to Γ. At their nearest, the two edges' k-points lie 0.25 Å⁻¹ apart. The least direct gap is 3.93 eV, at Γ. Here k is in the reciprocal axes of the conventional cell."]}, "run_times": {"this_calculation": ["VASP, optB86b-vdW single point (8 atoms, 3×3×3 k-mesh, spin-polarised, light settings): 41 s on 16 vCPUs (Intel Xeon).", "The learned potential PET-OMat, finite-difference Hessian to precondition DFT's relaxation, 2 runs (8 atoms): 11 s each on 4 vCPUs (AMD EPYC).", "VASP, optB86b-vdW relaxation, 2 runs (8 atoms): 2.2 min (108 k-points, 3 steps) and 3.4 min (3×3×3 k-mesh, 6 steps) on 16 vCPUs (AMD EPYC).", "VASP, optB86b-vdW single point with band energies (8 atoms, 48 k-points, bands at 104 k-points): 1.7 min on 16 vCPUs (AMD EPYC).", "Together these used 2.1 vCPU-hours."]}}